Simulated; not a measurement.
{"formula": "PbMgOsO6", "space_group": "P312", "property": "plasma frequency and Fermi velocity", "method": {"name": "r²SCAN", "program": "The DFT code and BoltzTraP2 26.3.1", "known_error": "In our tests on 28 metals, its plasma frequencies missed the measured ones by 13% in the median and were mostly too high, most of all in the magnets Fe and FeSn, at 1.7 and 2.6 times the measured."}, "notes": ["BoltzTraP2 interpolated the bands from 613 irreducible k-points. The sums over the Fermi surface are at 300 K, without spin–orbit coupling. The plasma frequency is Drude's, unscreened. All electrons are taken to have one mean free path λ, which isn't calculated. Correlations that make electrons heavier are left out."], "caution": "Some of these results are doubtful; see the notes after them.", "structure": {"cell": {"a": 5.226, "c": 4.994}, "sites": [["Pb", "1a", 0, 0, 0], ["Mg", "1d", "1/3", "2/3", 0.5], ["Os", "1f", "2/3", "1/3", 0.5], ["O", "6l", 0.3937, 0.0268, 0.7131]], "relaxed_in": "r²SCAN", "starting_structure": "a calculated one from the Alexandria database"}, "values": {"plasma_frequency_eV": 1.01, "rms_fermi_velocity_1e5_m_per_s": 2.76, "resistivity_times_mean_free_path_1e-16_ohm_m2": 142, "lowest_plasma_frequency_eV": 0.99, "highest_plasma_frequency_eV": 1.06, "resistivity_times_mean_free_path_along_best_axis_1e-16_ohm_m2": 126, "resistivity_times_mean_free_path_along_worst_axis_1e-16_ohm_m2": 152}, "ground_state": {"method": "r²SCAN", "program": "dft", "energy_above_hull_meV_per_atom": 27, "magnetic_order": "none"}, "notes_on_the_results": {"notes": ["The plasma frequency is 0.99 eV in the ab plane and 1.06 along c, with a root mean square of 1.01. On their own k-mesh, these sums have 0.067 states per eV and atom at the Fermi level.", "The resistivity times λ is 152 × 10⁻¹⁶ Ω m² in the ab plane and 126 along c, with a harmonic mean of 142.", "In this method it has few carriers, whose number rests on a slight overlap of the bands, so these figures are only rough.", "The remaining notes are on the crystal's structure and ground state.", "The ground state's bands, in r²SCAN, touch or overlap only slightly, and that functional can close a real gap.", "Spin–orbit coupling takes the ground state's density of states at the Fermi level from 0.07 to 0.09 per eV per atom."]}, "run_times": {"this_property": ["r²SCAN single point with band energies (9 atoms, 8×8×8 k-mesh, bands at 95 k-points): 29 s on 4 vCPUs (Intel Xeon).", "r²SCAN single point with band energies, 4 runs (9 atoms, 8×8×8 k-mesh): from 15 s (bands at 320 k-points) to 34 s (bands at 613 k-points) on 16 vCPUs (Intel Xeon), summing to 82 s.", "BoltzTraP2, band interpolation and Boltzmann transport, 3 runs (9 atoms, 4 bands): from 2 s (95 irreducible k-points) to 3 s (613 irreducible k-points) on 4 vCPUs (AMD EPYC), summing to 7 s.", "Together these used 24 vCPU-minutes."]}}